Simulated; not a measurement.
{"formula": "MgNiAs", "space_group": "Pnma", "property": "optical response and colour of a metal", "method": {"name": "r²SCAN", "program": "dft", "known_error": "In our tests on 21 metals, its reflectance near 633 nm missed the measured one by 4 percentage points in the median, but by 19 to 28 in copper, TiN and AuAl₂, and in an earlier test by 38 in VN."}, "notes": ["The spectrum is that of independent particles, without local fields or spin–orbit coupling. The free electrons' damping isn't calculated, but taken as 0.1 eV. The transitions between bands are smeared by 0.1 eV, and their lifetimes, which would smooth peaks and dips, are left out.", "A reflectance is a flat surface's at normal incidence, and the colour is that of its mirror reflection in daylight. They and ε are means over polarisations. The film is free-standing and has that mean ε, and the sunlight is AM1.5G. The sphere is far smaller than the wavelength, and a value for a range is a mean over photon energy. The dip is the lowest clear local minimum from 390 to 750 nm, and its place is only rough.", "The lowest plasmon is taken as the first energy at which ε₁ rises through zero with an ε₂ under 2, or under 5 if that zero is sharp. The strongest peak of energy loss can lie far higher. Over 8 eV ε₁ often grazes zero, so the plasmon can be many eV wide, and another zero could have counted. Its energy hasn't been tested against measurement."], "caution": "The crystal's structure or ground state is in some doubt; see the notes after the results.", "values": {"unscreened_plasma_energy_of_free_electrons_eV": 3.82, "least_unscreened_plasma_energy_over_polarisations_eV": 2.39, "polarisation_of_plasmon_and_onset": "along b", "lowest_plasmon_eV": 17.9, "interband_onset_eV": null, "reflectance_percent": {"450 nm": 44, "550 nm": 39, "633 nm": 35, "650 nm": 34}, "permittivity_at_633_nm": {"ε1": 8.3, "ε2": 9.5}, "dip_in_reflectance": {"wavelength_nm": 710, "reflectance_percent": 32}, "interband_ε2": {"0.5 eV": 40, "0.75 eV": 21, "1 eV": 20, "1.25 eV": 13, "1.5 eV": 6.7, "2 eV": 9.7, "3 eV": 13, "5 eV": 7.1}, "colour_CIELAB": {"L*": 69, "a*": -3, "b*": -5, "C*": 6}, "sunlight_absorbed_by_an_opaque_piece_percent": 52, "daylight_through_a_10_nm_film_percent": 35, "width_of_hyperbolic_range_eV": 0.0, "absorption_of_a_small_sphere_in_water_um2_per_um3": {"400 to 700 nm": 13, "700 to 1350 nm": 11}, "mean_interband_ε2_from_800_to_2500_nm": 18}, "structure": {"cell": {"a": 6.459, "b": 3.987, "c": 6.967}, "sites": [["Mg", "4c", 0.006, 0.25, 0.1909], ["Ni", "4c", 0.1537, 0.25, 0.5652], ["As", "4c", 0.281, 0.25, 0.8896]], "relaxed_in": "r²SCAN", "starting_structure": "a calculated one from the Alexandria database"}, "ground_state": {"method": "r²SCAN", "program": "dft", "energy_above_hull_meV_per_atom": 27, "magnetic_order": "none"}, "notes_on_the_results": {"notes": ["The free electrons' plasma energy is 3.82 eV (2.4 along a, 5.2 along b and 3.4 along c). The plasmon is given for light polarised along b, where the crystal conducts best. That polarisation's ε₁ first rises through zero at 1.68 eV, but with an ε₂ of 4.3 that is too damped to count as a plasmon. With such a loss a zero counts only if its width is under a fifth of its energy, and this one's width is 0.35 eV. The lowest zero that is sharp, or has little loss, is the plasmon at 17.90 eV.", "Up to 8 eV, the mean ε₂ of the transitions between bands has local peaks of 15 at 2.6 eV and 12 at 6.2 eV. For light polarised along b, the ε₂ of the transitions between bands is already over 1 at 0.3 eV, the lowest energy that is looked at, so no onset is given. A clear window, in which it stays under 1 just above the plasmon, is looked for only where the plasmon lies under 5 eV.", "At 633 nm, by axis, ε is 15 + 13i along a, 5.0 + 5.2i along b and 4.5 + 11i along c. Depending on the polarisation, it reflects 43% along a, 25% along b and 38% along c, a contrast of 18 points.", "Between 0.5 and 5 eV, a small sphere of it in water absorbs with its most prominent peak at 1.56 eV, where its cross-section for each volume is 19 μm² per μm³ and ε is −3.4 + 4.7i for the polarisation that absorbs most. By 5 eV that cross-section has risen further, to 56. The sphere's plasmon needs ε₁ near −3.5 and a small ε₂.", "From 4.44 eV to 5.11 eV, ε₁ is negative for one polarisation and positive for another, and that is the widest of several such stretches. But to count as hyperbolic it has to be larger in size than ε₂ in both, and no such range is 0.05 eV wide. Within that stretch it comes nearest at 4.84 eV, where ε is −0.64 + 9.0i along a, 0.55 + 7.3i along b and 0.73 + 7.0i along c.", "The remaining notes are on the crystal's structure and ground state.", "Another structure of this formula, one from OQMD in space group P4/nmm, lies 16 meV per atom below the crystal."]}, "run_times": {"this_property": ["r²SCAN single point with independent-particle optics (12 atoms, 320 k-points, 160-point k-mesh for the optics, 163 bands, k·p interpolation between the k-points): 3.8 min on 4 vCPUs (Intel Xeon)."]}}